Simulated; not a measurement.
{"formula": "Sc2O3", "space_group": "C2/m", "property": "point defect", "of": {"defect": "F on O's site", "site": ["O", "4i", 0.033, 0, 0.6586]}, "method": {"name": "r²SCAN supercell at one k-point, searched from several starting structures in PBEsol, corrected for its size, and set against HSE06's band edges", "program": "VASP 6.6.1, with our DFT code for the band edges and the permittivity, and pydefect 0.10.1 for the correction"}, "notes": ["The remaining notes are on the crystal's structure and ground state.", "The gap in r²SCAN is typically 20 to 30% too narrow, by our tests."], "caution": "Some of these results are doubtful; see the notes after them.", "values": {"host_band_gap_eV": 5.23, "stable_charges": [1, 0], "further_charges_may_be_stable": true, "transition_levels": [{"charges": "+1/0", "above_valence_band_eV": null, "below_conduction_band_eV": null}], "formation_energy_with_fermi_level_at_valence_band_top_eV": {"+1": -4.15, "0": null}, "formation_energy_with_fermi_level_in_mid_gap_eV": -1.54, "growth_for_these_energies": {"favours_the_defect": "most", "chemical_potentials_from_elements_at_0_K_eV": {"F": -5.88, "O": -6.26}, "in_equilibrium_with": ["solid Sc₂O from OQMD", "solid ScOF from the Materials Project"]}, "unpaired_electrons": {"+1": 0, "0": 1}}, "structure": {"cell": {"a": 13.244, "b": 3.192, "c": 7.995, "beta": 100.61}, "sites": [["Sc", "4i", 0.1358, 0, 0.4867], ["Sc", "4i", 0.1917, 0, 0.1365], ["Sc", "4i", 0.4689, 0, 0.184], ["O", "2a", 0, 0, 0], ["O", "4i", 0.033, 0, 0.6586], ["O", "4i", 0.2907, 0, 0.3785], ["O", "4i", 0.3263, 0, 0.0349], ["O", "4i", 0.3741, 0, 0.7206]], "relaxed_in": "r²SCAN", "starting_structure": "a calculated one from the Open Quantum Materials Database"}, "ground_state": {"method": "r²SCAN", "program": "our DFT code", "energy_above_hull_meV_per_atom": 66, "magnetic_order": "none"}, "notes_on_the_results": {"notes": ["Charges from +1 to −1 were calculated, in a supercell of 75 atoms whose images lie 9.5 Å apart. There, at one mean-value k-point, away from Γ, VASP relaxed twelve defect structures with PBEsol, and then, with r²SCAN, the best at each charge that the defect held. A relaxation stops, often at its first step in the second functional, once it is predicted to gain under 4 meV more in the first or 8 meV in the second, and that gain is counted. One that runs out of steps may have up to 50 meV left. The size correction (after Kumagai and Oba) uses a static permittivity of 22 to 26 by axis. Of three sites it is on the one that is lowest at a charge of +1, by 0.20 and 0.29 eV in PBEsol. Its other charges were started only there, and on another site its levels may differ. Of the five sites that O has, only three were calculated.", "Aligned by the mean electrostatic potential, HSE06's valence-band top lies 0.66 eV below r²SCAN's, and its conduction-band bottom 0.50 eV above r²SCAN's, whose gap is 4.06 eV with the supercell's settings. Unless it is said below, a deep level stays put while those edges move, so its depth changes by that edge's shift.", "It isn't known whether the defect can turn negative.", "At a charge of +1, it has 3 Sc at 2.13 to 2.21 Å and 1 O at 2.55 Å, where O had 4 Sc at 2.04 to 2.32 Å and 1 O at 2.53 Å (of which 1 Sc is now 2.72 Å away). At a charge of 0 the defect has the localised electron. 30% of its orbital is on one Sc, with 25% on another Sc nearby. The first Sc's 6 bonds to O, of 2.05 to 2.33 Å, change by between −0.02 and +0.05 Å, and its bond to F, of 2.21 Å, lengthens by 0.03 Å.", "The following capture's numbers are only for information, and aren't settled, since the energy of one of its two charges isn't. At a charge of 0 the defect can capture a hole from the valence-band top, which frees 4.78 eV. The atoms then move, by 0.9 amu^½ Å in mass-weighted distance, and give 0.55 eV to phonons, so the emission peaks at 4.22 eV. Of that relaxation, 0.31 eV is the correction for the cell's size, mostly for the ions' polarisation beyond it. The motion and its forces are only those within the cell. By the forces that set off that motion, the phonons' mean energy is 71 meV, and so the Huang–Rhys factor is 7.8. That makes the band 0.47 eV wide at half its height in the cold, and 0.50 eV at 300 K. The two states' parabolas cross 8.1 eV up, which is the classical barrier to capture without light. Any error in HSE06's gap passes into these energies.", "At a charge of −1 the extra electrons spread widely from each of the search's usual starting structures that settled in PBEsol, whose conduction band lies too low. So four distorted starting structures were relaxed again at a k-point where that band lies 0.11 eV higher. None gave a settled structure with those electrons localised in the gap. A DX centre isn't ruled out.", "At a charge of 0 the electron is loosely trapped. In our tests such ones came out up to 1.1 eV deeper than in HSE06, so that charge's energy and levels aren't settled.", "These numbers aren't settled, and are only for information. With the Fermi level at the valence-band top, the formation energy came out at 0.62 eV at a charge of 0. A localised carrier's energy is from an orbital of the distorted cell without it, and moves with its band edge from r²SCAN to HSE06. Counted from the valence-band top, the runs put the level (+1/0) at 4.78 eV.", "F₂ and O₂ are taken as no richer than at 1000 K and 1 bar, and all else is at 0 K. With the Fermi level less than 4.15 eV above the valence-band top its energy is below zero, so it would form until it had pushed the Fermi level back.", "Only the nearest neighbours are listed, so longer bonds may be left out. HSE06 often makes so wide a gap too narrow, by a few tenths of an eV or, in the widest, by over 2 eV, so levels may lie further from one edge or both than is given, and one just inside the true gap may be missed. The edges' error also passes into the formation energies of charged states, and of those with a shallow or localised carrier.", "The remaining notes are on the crystal's structure and ground state.", "The crystal lies 66 meV per atom above another structure of this formula, a measured one (COD 4501808) in space group Ia-3."], "on_the_method": {"known_error": "Twenty donors' levels were 0.15 eV from measured ones on average, but the seven deeper than 0.1 eV were 0.4 off and the worst 1.4; formation energies were 0.5 eV off for Schottky and Frenkel pairs, nearly all in halides, and a like calculation of neutral oxygen vacancies was 0.8 eV off."}}, "run_times": {"this_property": ["Our DFT code, r²SCAN single point (15 atoms, 60 k-points): 5 s on 4 vCPUs (Intel Xeon 6975P-C).", "Our DFT code, HSE06 single point with band energies (15 atoms, 36 k-points, bands at 4 k-points): 59 s on 16 vCPUs (AMD EPYC).", "Our DFT code, r²SCAN single point with band energies (15 atoms, 144 k-points, bands at 4 k-points): 13 s on 4 vCPUs (Intel Xeon 6975P-C).", "Our DFT code, r²SCAN DFPT Γ-point phonons, permittivity and Born charges with their ground state (15 atoms, 60 k-points, further k-points of its own for the field's response): 23 s on 16 vCPUs (AMD EPYC).", "pydefect, finite-size charge corrections, 18 runs: 2 to 4 s each on 4 vCPUs (Intel Xeon), summing to 40 s.", "Its runs, timed or not, include those on the perfect crystal, and any on an element, but not those behind its hull of competing phases."]}}